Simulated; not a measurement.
{"material": "amorphous SiO₂/largely crystalline HfO₂ with an oxide layer of 75% La and 25% Sn", "family": "dipole layers between amorphous silica and largely crystalline hafnia", "design": {"dopant": "Sn", "codopant": "La", "share": 75}, "added_cations_1e14_per_cm2": {"La": 5.44, "Sn": 1.81}, "method": "Learned potentials made this structure. NEP89 quenched the two films, and PET-MAD relaxed them, and then, with every mass set to 25 u, melted the middle of the stack at 5000 K, held it at 3200 K for 4.5 ps, cooled it to 1400 K in 9 ps and then to 100 K, and relaxed it. r²SCAN at 500 eV (PAW, Γ point, dipole correction) then relaxed it for up to 12 steps, towards 0.12 eV/Å. Atoms tagged 0 stayed where the potentials put them, and those tagged 2 moved as one body. The undoped stacks' and crystalline oxides' values were calculated beforehand in the DFT code, with the same PAW files. A threshold shift is the vacuum step of a blank, which is the same stack with a layer of HfO₂, less this stack's.", "check_against_measurements": "This method missed its check: for six elements, differences between mean shifts were 0.32 V off, where 0.25 was allowed and predicting no change gives 0.44. That supports a large change's direction, and not its size. The other quantities are unchecked. No measured shift was compared for Sn.", "limits": "There is no silicon channel, gate metal or fixed charge, and the layer was put at the interface by hand. The potentials have no explicit long-range electrostatics. PET-MAD's energies favour large dipoles more than r²SCAN's do, so it probably exaggerates differences between layers. The slab's free faces can set its gap. The melt's height is fixed by an assumed volume for each oxide, which the added thickness mostly repeats.", "note": "This is one small glass. Its step scatters from glass to glass by 0.6 to 1.2 V, depending on the layer, so only the mean of many is a prediction. A state's shares are as the DFT code divides it among the atoms, and another division would give other shares.", "zero_of_the_shifts": "The blank only adds HfO₂ to HfO₂, which should shift nothing, yet its vacuum step lies 0.26 ± 0.05 V from that of the stack with no layer, for an unknown cause. So the zero of these shifts is unsure by about that much, and those from the blank were mostly more negative than the measured ones.", "threshold_shift_of_all_cells_V": {"mean": -0.511, "standard_error": 0.065, "cells": 123, "mean_from_the_stack_with_no_layer": -0.237}, "r2SCAN": {"vacuum_step_hafnia_less_silica_eV": -0.242, "slab_gap_eV": 2.953, "highest_filled_state_shares": {"O": 0.94, "Si": 0.0, "Hf": 0.04, "La": 0.02, "Sn": 0.0}, "lowest_empty_state_shares": {"O": 0.59, "Si": 0.05, "Hf": 0.01, "La": 0.05, "Sn": 0.29}, "threshold_shift_V": -1.757, "largest_force_left_eV_per_angstrom": 0.087, "dopants": {"La": {"effective_coordination_number": 5.09, "oxygen_bond_angstrom": 2.375, "share_of_its_oxygens_on_Si": 0.22, "share_of_its_oxygens_on_Hf": 0.74}, "Sn": {"effective_coordination_number": 4.29, "oxygen_bond_angstrom": 1.983, "share_of_its_oxygens_on_Si": 0.44, "share_of_its_oxygens_on_Hf": 0.44}}, "Si_O_Si_bridges": 44, "oxygens_on_one_Si": 8, "O_O_bonds": 0}, "HSE06_on_that_structure": {"vacuum_step_hafnia_less_silica_eV": -0.264, "slab_gap_eV": 4.028}, "structure_from_the_learned_potentials": {"cell_angstrom": [10.5, 10.5, 29.0], "elements": "O O O O Si O O Si O O O Si O O Si O O Si O O O O O O O O O O Si O Si O Si O O Si O Si O O O O Si O Si O O Si O O Si Si Si O O Si O O O O O Si Si O Si Si O Si Si Si O O O O O O O O O O O Hf Hf O Hf Hf O O O O O O O O O O O O O Hf O Hf O Hf O O O Hf O O O O Hf O O O O O Hf O Hf O Hf Hf Hf Hf Hf Hf Hf Hf O O O Hf Hf O O Hf O O O Hf O Hf La O O O O O Sn O La Sn La La O La La O O O O O O", "tags": "101111010100111100110011010010011000100010010101010101110000000101001001112111112221212111222121222222121211122211112212112111112122122222221112111111111111111111111", "positions_angstrom": [[0.949, 1.766, 9.852], [8.316, 8.392, 5.29], [7.282, 2.281, 12.08], [1.648, 9.6, 13.538], [10.05, 2.344, 10.448], [9.318, 5.503, 12.817], [6.318, 6.711, 5.111], [3.984, 3.704, 10.321], [1.421, 1.264, 5.365], [4.297, 2.225, 9.615], [6.534, 1.057, 5.79], [5.37, 5.598, 5.803], [3.963, 10.02, 10.016], [4.281, 4.97, 9.337], [8.782, 9.018, 11.277], [10.35, 2.778, 12.002], [9.181, 1.003, 5.431], [1.27, 0.757, 8.662], [7.873, 10.155, 12.022], [8.927, 1.193, 10.334], [0.269, 9.429, 5.566], [5.67, 9.144, 5.598], [8.274, 7.665, 12.037], [3.306, 7.537, 8.911], [2.613, 5.385, 7.406], [6.305, 4.302, 13.913], [7.86, 4.992, 7.967], [8.038, 2.604, 7.148], [5.733, 4.982, 12.534], [3.978, 0.631, 5.566], [2.709, 4.539, 6.022], [9.113, 6.04, 10.088], [2.814, 8.88, 9.753], [3.137, 3.019, 6.319], [5.168, 0.045, 7.863], [8.206, 8.943, 8.19], [1.513, 9.711, 9.195], [0.126, 0.5, 5.948], [1.202, 4.577, 5.429], [2.591, 0.856, 7.735], [4.874, 3.913, 11.665], [9.595, 8.329, 7.611], [6.825, 8.054, 5.872], [7.056, 5.311, 11.608], [2.78, 1.459, 6.234], [2.429, 3.882, 10.805], [8.992, 4.563, 5.628], [8.44, 6.108, 11.572], [10.44, 6.802, 5.637], [6.319, 0.684, 10.127], [10.389, 5.257, 6.11], [1.221, 8.649, 12.326], [3.793, 6.082, 8.246], [10.344, 9.207, 11.588], [9.521, 3.59, 9.611], [7.506, 1.036, 11.146], [3.939, 5.173, 5.134], [8.042, 10.459, 7.624], [7.034, 8.044, 7.501], [0.086, 0.824, 7.561], [4.993, 6.322, 7.203], [9.786, 8.22, 5.996], [7.77, 4.099, 6.617], [8.279, 8.902, 9.774], [9.235, 4.966, 8.836], [4.893, 0.681, 9.357], [6.305, 4.276, 5.959], [5.329, 0.082, 6.24], [0.064, 6.118, 13.779], [7.97, 1.132, 6.512], [10.423, 5.112, 7.745], [2.385, 8.401, 11.236], [0.915, 4.731, 13.956], [9.82, 3.289, 20.245], [5.73, 6.789, 23.835], [7.431, 5.149, 18.519], [7.65, 10.006, 16.669], [7.522, 3.383, 16.252], [7.128, 3.205, 20.098], [10.065, 6.879, 15.103], [8.492, 1.538, 22.073], [1.772, 8.535, 23.461], [4.359, 10.286, 22.362], [7.922, 1.141, 14.648], [9.606, 3.288, 22.362], [5.926, 4.825, 19.743], [5.771, 5.032, 21.879], [2.052, 1.599, 18.185], [1.943, 6.764, 19.765], [3.19, 7.774, 15.504], [8.172, 6.784, 23.887], [2.92, 10.286, 23.886], [3.244, 5.036, 22.074], [9.928, 6.786, 20.126], [0.479, 6.788, 23.833], [1.853, 10.244, 19.869], [5.73, 3.285, 23.837], [0.522, 8.534, 21.876], [2.92, 3.285, 23.889], [1.772, 5.035, 23.461], [8.171, 10.285, 23.885], [7.024, 8.534, 23.462], [5.492, 9.286, 14.182], [1.773, 1.533, 23.461], [6.806, 7.256, 15.44], [0.521, 5.036, 21.875], [4.558, 10.331, 20.238], [0.702, 1.479, 19.744], [5.055, 6.713, 19.991], [3.243, 1.537, 22.073], [8.494, 8.535, 22.072], [8.492, 5.037, 22.071], [0.753, 8.44, 19.677], [9.982, 4.794, 18.106], [2.869, 10.492, 16.268], [9.844, 10.205, 20.229], [8.171, 3.287, 23.889], [5.77, 1.528, 21.879], [3.219, 3.144, 18.642], [0.52, 1.527, 21.877], [6.856, 1.348, 16.297], [7.555, 8.225, 18.805], [7.023, 1.534, 23.463], [5.874, 8.665, 19.736], [3.273, 10.336, 18.337], [0.784, 5.082, 19.681], [5.928, 1.506, 19.792], [8.62, 3.331, 18.648], [4.358, 3.287, 22.365], [4.941, 7.325, 14.657], [2.92, 6.785, 23.887], [5.771, 8.533, 21.879], [4.482, 5.617, 15.722], [9.609, 10.286, 22.36], [7.023, 5.035, 23.463], [3.243, 8.536, 22.072], [0.48, 3.288, 23.831], [4.358, 6.788, 22.362], [5.73, 10.287, 23.835], [0.479, 10.286, 23.833], [10.028, 8.782, 17.941], [8.56, 10.179, 18.585], [4.638, 1.485, 18.223], [9.609, 6.786, 22.36], [8.701, 6.747, 17.505], [4.552, 3.269, 20.248], [5.154, 2.154, 15.543], [2.229, 4.777, 18.086], [4.956, 4.303, 17.951], [7.338, 1.616, 18.214], [1.666, 3.506, 12.575], [4.956, 6.338, 12.904], [1.252, 8.891, 15.892], [5.625, 4.094, 15.947], [3.518, 6.71, 17.835], [3.738, 0.456, 14.294], [2.702, 2.232, 13.49], [8.403, 3.156, 13.782], [7.711, 9.117, 14.494], [4.74, 8.85, 18.118], [2.086, 8.588, 17.993], [1.832, 3.257, 20.107], [7.093, 10.361, 19.995], [0.883, 7.139, 12.835], [9.76, 1.497, 18.302]]}, "structure_after_r2SCAN": {"cell_angstrom": [10.5, 10.5, 29.0], "elements": "O O O O Si O O Si O O O Si O O Si O O Si O O O O O O O O O O Si O Si O Si O O Si O Si O O O O Si O Si O O Si O O Si Si Si O O Si O O O O O Si Si O Si Si O Si Si Si O O O O O O O O O O O Hf Hf O Hf Hf O O O O O O O O O O O O O Hf O Hf O Hf O O O Hf O O O O Hf O O O O O Hf O Hf O Hf Hf Hf Hf Hf Hf Hf Hf O O O Hf Hf O O Hf O O O Hf O Hf La O O O O O Sn O La Sn La La O La La O O O O O O", "tags": "101111010100111100110011010010011000100010010101010101110000000101001001112111112221212111222121222222121211122211112212112111112122122222221112111111111111111111111", "positions_angstrom": [[0.936, 1.774, 9.83], [8.316, 8.392, 5.29], [7.376, 2.166, 12.064], [1.554, 9.378, 13.5], [10.001, 2.296, 10.415], [9.274, 5.273, 12.75], [6.318, 6.711, 5.111], [3.989, 3.643, 10.275], [1.421, 1.264, 5.365], [4.259, 2.183, 9.517], [6.534, 1.057, 5.79], [5.37, 5.598, 5.803], [3.938, 9.992, 10.012], [4.271, 4.948, 9.326], [8.742, 8.878, 11.26], [10.325, 2.647, 11.975], [9.181, 1.003, 5.431], [1.27, 0.757, 8.662], [7.868, 10.043, 11.98], [8.914, 1.114, 10.244], [0.269, 9.429, 5.566], [5.67, 9.144, 5.598], [8.252, 7.52, 12.027], [3.308, 7.54, 8.87], [2.613, 5.385, 7.406], [6.417, 4.026, 13.823], [7.86, 4.992, 7.967], [8.038, 2.604, 7.148], [5.803, 4.714, 12.465], [3.978, 0.631, 5.566], [2.709, 4.539, 6.022], [9.137, 6.024, 10.078], [2.792, 8.854, 9.735], [3.137, 3.019, 6.319], [5.168, 0.045, 7.863], [8.206, 8.943, 8.19], [1.504, 9.706, 9.179], [0.126, 0.5, 5.948], [1.202, 4.577, 5.429], [2.591, 0.856, 7.735], [4.954, 3.66, 11.57], [9.595, 8.329, 7.611], [6.825, 8.054, 5.872], [7.031, 5.189, 11.479], [2.78, 1.459, 6.234], [2.46, 3.846, 10.81], [8.992, 4.563, 5.628], [8.42, 5.958, 11.547], [10.44, 6.802, 5.637], [6.281, 0.637, 10.146], [10.389, 5.257, 6.11], [1.152, 8.469, 12.254], [3.793, 6.082, 8.246], [10.311, 9.062, 11.498], [9.488, 3.565, 9.594], [7.53, 0.929, 11.113], [3.939, 5.173, 5.134], [8.042, 10.459, 7.624], [7.034, 8.044, 7.501], [0.086, 0.824, 7.561], [4.993, 6.322, 7.203], [9.786, 8.22, 5.996], [7.77, 4.099, 6.617], [8.213, 8.82, 9.76], [9.235, 4.966, 8.836], [4.873, 0.653, 9.354], [6.305, 4.276, 5.959], [5.329, 0.082, 6.24], [0.026, 5.893, 13.664], [7.97, 1.132, 6.512], [10.423, 5.112, 7.745], [2.352, 8.304, 11.184], [0.948, 4.567, 13.871], [9.868, 2.71, 20.075], [5.747, 6.176, 23.663], [7.478, 4.6, 18.431], [7.489, 9.523, 16.608], [7.434, 2.886, 16.22], [7.155, 2.631, 19.966], [9.999, 6.618, 14.995], [8.51, 0.924, 21.9], [1.79, 7.921, 23.289], [4.376, 9.673, 22.19], [7.722, 0.699, 14.644], [9.623, 2.675, 22.19], [5.947, 4.245, 19.593], [5.788, 4.419, 21.707], [2.174, 0.987, 18.056], [1.95, 6.172, 19.61], [3.028, 7.215, 15.37], [8.189, 6.171, 23.715], [2.937, 9.672, 23.713], [3.261, 4.423, 21.901], [9.94, 6.19, 19.912], [0.496, 6.174, 23.661], [1.9, 9.655, 19.744], [5.747, 2.672, 23.664], [0.539, 7.921, 21.704], [2.937, 2.672, 23.717], [1.789, 4.422, 23.289], [8.188, 9.672, 23.713], [7.042, 7.921, 23.29], [5.365, 8.892, 14.12], [1.79, 0.92, 23.289], [6.714, 6.824, 15.316], [0.538, 4.423, 21.703], [4.593, 9.754, 20.035], [0.765, 0.883, 19.586], [5.066, 6.122, 19.836], [3.26, 0.924, 21.9], [8.512, 7.922, 21.9], [8.509, 4.423, 21.899], [0.768, 7.872, 19.528], [10.016, 4.192, 17.908], [2.978, 9.947, 16.13], [9.875, 9.611, 20.059], [8.188, 2.674, 23.716], [5.788, 0.914, 21.707], [3.256, 2.581, 18.457], [0.537, 0.913, 21.705], [6.62, 0.852, 16.334], [7.594, 7.663, 18.653], [7.04, 0.92, 23.291], [5.909, 8.061, 19.569], [3.343, 9.718, 18.197], [0.804, 4.478, 19.513], [5.996, 0.918, 19.648], [8.644, 2.778, 18.516], [4.375, 2.674, 22.193], [4.839, 6.942, 14.581], [2.937, 6.172, 23.714], [5.788, 7.92, 21.706], [4.434, 5.166, 15.591], [9.626, 9.673, 22.188], [7.04, 4.422, 23.291], [3.26, 7.922, 21.9], [0.497, 2.674, 23.659], [4.375, 6.174, 22.19], [5.748, 9.673, 23.662], [0.496, 9.673, 23.661], [10.047, 8.247, 17.762], [8.583, 9.632, 18.431], [4.864, 0.837, 17.919], [9.626, 6.173, 22.188], [8.766, 6.19, 17.403], [4.586, 2.633, 20.052], [5.05, 1.81, 15.348], [2.23, 4.17, 17.924], [4.966, 3.782, 17.797], [7.454, 1.062, 18.12], [1.662, 3.321, 12.518], [4.918, 6.003, 12.828], [1.218, 8.456, 15.789], [5.613, 3.685, 15.786], [3.484, 6.14, 17.7], [3.681, 0.138, 14.159], [2.592, 1.932, 13.358], [8.449, 2.693, 13.92], [7.619, 8.703, 14.455], [4.78, 8.217, 17.944], [2.105, 8.054, 17.872], [1.883, 2.668, 19.935], [7.13, 9.769, 19.851], [0.787, 6.951, 12.706], [9.855, 0.915, 18.128]]}, "run_times": ["melt and quench of 2 cells with the learned potential PET-MAD, 64 runs (165 atoms): 2,073 to 5,273 s each on 4 vCPUs (AMD EPYC, Intel Xeon).", "r²SCAN relaxation, 128 runs (165 atoms): 131 to 2,076 s each on 16 vCPUs (AMD EPYC, Intel Xeon).", "HSE06 single point, 4 runs (165 atoms): 405 to 463 s each on 16 vCPUs (AMD EPYC)."]}